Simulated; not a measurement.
{"formula": "Pt2AuZn7", "space_group": "P3m1", "property": "electric field gradients and quadrupole couplings", "method": {"name": "r²SCAN", "program": "dft", "known_error": "These runs use's own PAW data, which differ from the ground state's."}, "notes": ["The gradients are for atoms at rest. Vzz is the tensor's principal value of largest size. A coupling is the size of eQVzz/h, for the isotope's tabulated quadrupole moment Q (Stone, IAEA, INDC(NDS)-0833, 2021). A site's number counts its element's sites in the structure's order.", "Spin–orbit coupling is left out, which can move the gradients at and beside Pt and Au. In our tests it moved some heavy elements' by next to nothing, and Bi's in Bi₂Se₃ by over half."], "caution": "Some of these results are doubtful; see the notes after them.", "structure": {"cell": {"a": 4.277, "c": 10.272}, "sites": [["Pt", "1a", 0, 0, 0], ["Pt", "1b", "1/3", "2/3", 0.344], ["Au", "1c", "2/3", "1/3", 0.6653], ["Zn", "1a", 0, 0, 0.2411], ["Zn", "1a", 0, 0, 0.4923], ["Zn", "1a", 0, 0, 0.7578], ["Zn", "1b", "1/3", "2/3", 0.0866], ["Zn", "1b", "1/3", "2/3", 0.5971], ["Zn", "1c", "2/3", "1/3", 0.3777], ["Zn", "1c", "2/3", "1/3", 0.9276]], "relaxed_in": "r²SCAN", "starting_structure": "a calculated one from the Alexandria database"}, "values": {"sites": {"Pt1": {"Vzz_1e21_V_per_m2": -13.5, "asymmetry": 0.0}, "Pt2": {"Vzz_1e21_V_per_m2": 6.83, "asymmetry": 0.0}, "Au": {"Vzz_1e21_V_per_m2": 14.1, "asymmetry": 0.0, "Vzz_axis": "along c (towards a neighbouring Zn)", "isotope": "197Au", "quadrupole_coupling_size_MHz": 187, "highest_NQR_line_MHz": 93.5}, "Zn1": {"Vzz_1e21_V_per_m2": -3.12, "asymmetry": 0.0, "isotope": "67Zn", "quadrupole_coupling_size_MHz": 9.21, "highest_NQR_line_MHz": 2.76}, "Zn2": {"Vzz_1e21_V_per_m2": -0.3, "asymmetry": 0.0, "isotope": "67Zn", "quadrupole_coupling_size_MHz": 0.876, "highest_NQR_line_MHz": 0.263}, "Zn3": {"Vzz_1e21_V_per_m2": -3.96, "asymmetry": 0.0, "isotope": "67Zn", "quadrupole_coupling_size_MHz": 11.7, "highest_NQR_line_MHz": 3.5}, "Zn4": {"Vzz_1e21_V_per_m2": null}, "Zn5": {"Vzz_1e21_V_per_m2": 1.33, "asymmetry": 0.0, "isotope": "67Zn", "quadrupole_coupling_size_MHz": 3.92, "highest_NQR_line_MHz": 1.18}, "Zn6": {"Vzz_1e21_V_per_m2": 9.46, "asymmetry": 0.0, "isotope": "67Zn", "quadrupole_coupling_size_MHz": 27.9, "highest_NQR_line_MHz": 8.37}, "Zn7": {"Vzz_1e21_V_per_m2": 2.53, "asymmetry": 0.0, "isotope": "67Zn", "quadrupole_coupling_size_MHz": 7.47, "highest_NQR_line_MHz": 2.24}}}, "ground_state": {"method": "r²SCAN", "program": "dft", "energy_above_hull_meV_per_atom": 89, "magnetic_order": "none"}, "notes_on_the_results": {"notes": ["In 10²¹ V/m², Vzz comes out as +0.26 (asymmetry 0.00) at Zn4. That isn't given as a value, since it changes much with the k-points.", "By Löwdin's projections in the DFT code, Au's d orbitals hold 9.79 electrons, and dxy + dx²−y² − (dxz + dyz)/2 − dz² is −0.02, with z along the axis of Vzz. These counts move charge from anions to cations, so they compare only between sites with like neighbours, and to about 0.03 electron. A positive imbalance makes Vzz more positive, but uneven p orbitals, which aren't counted, often outweigh it.", "The gradient at Pt1 and Pt2 is what is left of large parts that cancel.", "The gradient at Au is less sure than the known error says. Those of linear gold(I) were 11 to 38% too small, and those of square-planar gold(III) up to 1.9 mm/s off, most of all where the measured one is near zero.", "At Pt1, Pt2, Zn1, Zn2, Zn3, Zn5, Zn6 and Zn7, a coarser mesh of k-points may change the gradient by up to a quarter, or by 0.04 × 10²¹ V/m² where it is small.", "We haven't compared a gradient at Pt1 and Pt2 with measurement, so the known error doesn't cover it."]}, "run_times": {"this_property": ["r²SCAN single point with electric field gradients (10 atoms, 2,888 k-points): 2.8 min on 4 vCPUs (Intel Xeon).", "r²SCAN single point with electric field gradients on a coarser k-mesh as a check (10 atoms, 1,125 k-points): 36 s on 4 vCPUs (Intel Xeon).", "r²SCAN single point (10 atoms, 576 k-points): 68 s on 4 vCPUs (Intel Xeon).", "Together these used 18 vCPU-minutes."]}}